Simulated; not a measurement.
{"step": "CNH* → NH* + C*", "face": "β-Mo₂N(001)", "about": "Part of a network of reactions for the thermal atomic layer deposition of Mo2N on itself. The slab was cut from the crystal at rev-vdW-DF2's lattice (a = 4.244, c = 7.987 Å), and is 10.3 Å thick, with its lowest 67% of atoms held and Mo and N outermost. In rev-vdW-DF2 it had the lowest surface energy of 12 endings with the film's own formula, of 8 low-index faces that aren't polar, each in its smallest cell. In rev-vdW-DF2's tests of this slab with Cl, CO and an adatom, a finer k-mesh than the energies' moved an energy of adsorption by up to 0.03 eV (1.3%), a wider cell (where the site was the same) by 0.01 eV (0.4%), and more held layers by 0.01 eV (0.6%), where the percentages are of those energies' mean size. In rev-vdW-DF2 3.5% of the bulk crystal's phonon modes are imaginary, down to 125i cm⁻¹, so it may distort, though this slab didn't. By that functional's static energies this ending would take up more N wherever the film is stable, so a lone fragment here binds to a face that would probably be partly covered. Vibrations are taken on a rigid slab, so by the reduced mass the stretch of a bond to one of its N, other than H's, can be a quarter or more too low. The film is taken to be this form of the crystal, though it may grow in another, or be amorphous.", "method": "Plane-wave PAW DFT in our DFT code. rev-vdW-DF2 made the structures and vibrations, from starts that learned potentials proposed, and r²SCAN+rVV10, optB88-vdW and RPBE are single points on those structures. optB88-vdW is close kin to rev-vdW-DF2, so their agreement shows little, and RPBE has no dispersion, so it binds large fragments too weakly. A star marks what is adsorbed. Each fragment is alone in its cell on a clean face, where a film that grows is crowded and rough. Energies are electronic, with no zero-point energy unless they say so. The slab is Mo72N36, with its lowest 72 atoms held, in a cell of 1.08 nm² by 27.5 Å, with a dipole correction. Its k-mesh is 2×2 shifted for structures and 3×3 shifted for energies, which are extrapolated from a Gaussian smearing of 0.2 eV. Each energy had a search for lower electronic states. rev-vdW-DF2's also tested for a magnet, and the other methods have spin only where it found one. Wavenumbers are with the slab held still, so by the reduced mass the stretch of a bond to one of its atoms is too low, by up to about half where that atom is much the lighter. Reactants and products are each at their lowest found, and apart, from runs that aren't among those timed here. Atoms count as bonded within 1.22 times the sum of their covalent radii plus 0.1 Å, and hollows of different stacking aren't told apart.", "search": "The learned potential PET-MAD began 18 scans and 40 guesses with the bonds half made, and refined the lowest, which it also tried at 24 other places. Another learned potential climbed from 32 copies of the lowest tops. DFT tried 4 of the lowest paths, and a lower one may exist. Moves between sites and conformers are taken to be faster than the step. One calculator jumped between all these structures, which is the likely cause of any warning on its trajectory's energy.", "known_errors": ["Against 15 barriers of small molecules on Ru, Rh, Ir and NiAl, derived from measurements (three are those of functionals that match molecular beams, one of them RPBE), the mean absolute error was 0.41 eV (46% of the mean size) in rev-vdW-DF2, 0.50 (55%) in r²SCAN+rVV10, 0.35 (39%) in optB88-vdW and 0.16 (18%) in RPBE. On average rev-vdW-DF2 put the 7 from the gas 0.56 eV (77%) too low, the 5 splittings on the surface 0.29 eV (31%) too low and the 3 recombinations 0.28 eV (22%) too high. In rev-vdW-DF2, 29 differences between them of over 0.2 eV (0.87 on average) were 58% off, and 86% had the right sign. So rev-vdW-DF2 missed our pass mark (0.2 eV and 25%, with differences under 50% off and 85% right in sign). RPBE met it. Trends between faces are barely tested. No measured case had a halogen, a precursor or a large ligand, or was on Mo or a silicide.", "A random 162 steps were searched again on PET-MAD alone, about three times as hard and from another seed. In rev-vdW-DF2 its top was over 0.1 eV lower (about 14% of a typical barrier) in 24, and that much higher in 11. Only 10 of the lower ones were converged saddles that lead to the products, and those were at most 0.5 eV lower.", "As a test of the program alone, VASP made r²SCAN+rVV10 single points on the same structures for 1099 steps of smaller fragments without spin. Its barriers differed from our DFT code's by a mean 0.004 eV (0.6% of their mean size), and by at most 0.03."], "outcome": "The top is a saddle that was converged on DFT's forces, with a negative curvature along its mode. DFT relaxations from its two sides gave the structures before and after it. Those could stop at 0.05 eV/Å, so either may be a shelf and no true minimum.", "top_above_the_reactants_eV": {"rev-vdW-DF2": 1.41, "r²SCAN+rVV10": 1.49, "optB88-vdW": 1.35, "RPBE": 1.4, "range": "0.14 eV, 10% of their mean size (0.14 eV without RPBE)"}, "reaction_energy_eV": {"rev-vdW-DF2": -1.17, "r²SCAN+rVV10": -1.12, "optB88-vdW": -1.17, "RPBE": -1.04, "range": "0.13 eV, 12% of their mean size (0.05 eV without RPBE)", "signs": "agree"}, "rates": {"about": "By transition-state theory, at kT/h over the highest in free energy of the top and the two sides, with no tunnelling, diffusion or count of equivalent paths. Where two fragments meet, a constant is per site, and is to be multiplied by both coverages. The adsorbate's atoms vibrate harmonically on a rigid slab, with imaginary modes and those under 50 cm⁻¹ raised to that, which understates the entropy of what is loosely bound.", "°C": [200, 300, 400], "forward": {"rev-vdW-DF2_zero_point_change_to_the_top_eV": -0.05, "rev-vdW-DF2_prefactor_over_the_top_at_300_°C_per_s": "6.0e+12", "log10_rate_constant_per_s": {"rev-vdW-DF2": [-1.8, 0.8, 2.6], "r²SCAN+rVV10": [-2.6, 0.1, 2.0], "optB88-vdW": [-1.1, 1.4, 3.1], "RPBE": [-1.6, 0.9, 2.7], "range": [1.5, 1.3, 1.1], "range_without_RPBE": [1.5, 1.3, 1.1]}}, "backward": {"rev-vdW-DF2_zero_point_change_to_the_top_eV": -0.02, "rev-vdW-DF2_prefactor_over_the_top_at_300_°C_per_s": "6.5e+12", "log10_rate_constant_per_s": {"rev-vdW-DF2": [-14.5, -9.7, -6.3], "r²SCAN+rVV10": [-14.9, -10.0, -6.6], "optB88-vdW": [-13.8, -9.2, -5.9], "RPBE": [-12.9, -8.4, -5.2], "range": [2.0, 1.6, 1.4], "range_without_RPBE": [1.1, 0.8, 0.7]}}}, "in_rev-vdW-DF2": {"apart": {"CNH*": "C to 4 Mo; N to 2 Mo", "C*": "C to 5 Mo", "NH*": "N to 4 Mo"}, "along_the_path": {"before": {"eV_against_the_top_on_the_structures_mesh": -1.4, "parting_C1–N2_Å": 1.37, "bonded": "C to 4 Mo; N to 2 Mo"}, "top": {"eV_against_the_top_on_the_structures_mesh": 0.0, "parting_C1–N2_Å": 2.33, "bonded": "C to 5 Mo; N to 2 Mo"}, "after": {"eV_against_the_top_on_the_structures_mesh": -1.58, "parting_C1–N2_Å": 3.2, "bonded": "C to 5 Mo; N to 1 Mo"}}, "at_the_top": {"bonds_to_the_slab_Å": {"C1–Mo(s)": [2.02, 2.06, 2.11, 2.15, 2.17], "N2–Mo(s)": [1.99, 2.32]}, "own_bonds_Å": {"N2–H3": 1.03}, "bader_charge_e": -1.91, "bader_charges_e": {"C1": -1.21, "N2": -1.03, "H3": 0.33}, "work_function_eV": {"clean": 4.15, "with_it": 4.33}, "d_band_centre_of_the_bonded_atoms_when_clean_eV": -0.33, "largest_move_of_a_slab_atom_Å": 0.32, "wavenumbers_cm-1": "71 247 373 512 561 625 678 741 3295", "structure_Å": "C1 0.00 0.00 -0.02; N2 -1.68 0.29 1.57; H3 -0.88 0.25 2.22; Mo(s) -0.16 -0.08 -2.18; Mo(s) -1.65 -1.32 -0.11; Mo(s) 1.40 1.45 -0.22; Mo(s) -1.59 1.45 -0.04; Mo(s) 1.33 -1.56 -0.25"}}, "doubts": ["Some of these results are doubtful; see the notes after them."], "notes_on_the_results": {"doubts": ["CNH* had the program's warning on its electronic state: density in vacuum.", "On a rigid slab the saddle has no imaginary mode, so its lowest one is left out of the rates."]}, "run_times": ["a search for a fragment's poses with the learned potential PET-MAD (111 atoms): 475 s on 16 vCPUs (Intel Xeon).", "a search for a step's saddles with the learned potential PET-MAD (111 atoms): 1,214 s on 16 vCPUs (AMD EPYC).", "rev-vdW-DF2 search for a saddle and its ends in our DFT code, with the learned potential PET-MAD choosing the steps, 2 runs (111 atoms): 1,085 to 2,147 s each on 16 vCPUs (AMD EPYC, Intel Xeon).", "rev-vdW-DF2 relaxation of a slab in our DFT code (108 atoms): 56 s on 16 vCPUs (AMD EPYC).", "rev-vdW-DF2 single point on a slab in our DFT code, with a search for lower electronic states, 3 runs (108 to 111 atoms): 31 to 1,487 s each on 16 vCPUs (AMD EPYC, Intel Xeon).", "r²SCAN+rVV10 single point on a slab in our DFT code, with a search for lower electronic states, 2 runs (108 to 111 atoms): 185 to 227 s each on 16 vCPUs (AMD EPYC).", "optB88-vdW single point on a slab in our DFT code, with a search for lower electronic states, 2 runs (108 to 111 atoms): 78 to 95 s each on 16 vCPUs (AMD EPYC, Intel Xeon).", "RPBE single point on a slab in our DFT code, with a search for lower electronic states, 2 runs (108 to 111 atoms): 107 to 122 s each on 16 vCPUs (Intel Xeon).", "searches for saddles and their ends with a learned potential, and not DFT (111 atoms): 24 s on one shared H100.", "rev-vdW-DF2 force constants of an adsorbate by finite differences in our DFT code (111 atoms): 450 s on 16 vCPUs (AMD EPYC)."]}